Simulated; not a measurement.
{"formula": "Ni6GaSi", "space_group": "P4/mmm", "property": "relaxed structure and formation energy", "method": {"name": "r²SCAN", "program": "dft", "known_error": "On magnetic metals in our tests, it missed measured formation enthalpies by 0.08 eV per atom and volumes by 2% on average. Its competing phases and elements may have used any of our builds. Put on one zero, their energies agreed within 0.13 meV per atom in nine of ten, but about one magnetic run in fifty ended in another state."}, "notes": ["A learned potential took the relaxation's first steps, and DFT finished it. No distortion of lower symmetry was looked for, except any that an order of spins or orbitals brings, so the crystal may be unstable against one.", "The hull is built from a list of measured and predicted phases of these elements, in the same method. Most of those were relaxed by a learned potential and then loosely by DFT, which in a few left the potential's cell as it was.", "In our tests the cohesive energies of 22 transition metals missed by 0.4 eV per atom on average, and a compound carries its elements' errors in proportion.", "The states at the Fermi level are averaged over about 0.1 eV.", "A label such as Ni1 counts that element's sites, in the structure's order.", "The formation energy is relative to ferromagnetic fcc Ni, α-Ga and diamond Si.", "Our list of phases has no other structure of this formula, so none was compared.", "The relaxed crystal is itself among the listed phases, one from the Materials Project."], "caution": "Some of these results are doubtful; see the notes after them.", "values": {"formation_energy_eV_per_atom": -0.36, "energy_above_hull_meV_per_atom": 0, "cohesive_energy_eV_per_atom": 4.79, "band_gap_eV": 0.0, "states_at_fermi_level_per_eV_per_atom": 0.63, "unenhanced_sommerfeld_coefficient_mJ_per_K2_per_mol_of_atoms": 1.5, "density_g_per_cm3": 8.7, "volume_Å3_per_atom": 10.74, "magnetic_order": "ferromagnetic", "kind_of_order_is_decided_in_this_method": true, "net_moment_μB_per_formula_unit": 1.27, "dimensions_of_bonding": 3, "is_polar": false, "nearest_neighbours_Å": {"Ni–Ni": 2.44, "Ni–Si": 2.44, "Ni–Ga": 2.48}, "neighbours": {"Ni1": "4 Ga at 2.48 Å and 8 Ni at 2.52 Å [cuboctahedron]", "Ni2": "8 Ni at 2.44 Å and 4 Si at 2.48 Å [cuboctahedron]", "Ni3": "8 Ni (2 at 2.44, 4 at 2.48 and 2 at 2.52 Å), 2 Si at 2.44 Å and 2 Ga at 2.52 Å [cuboctahedron]", "Ga": "12 Ni (4 at 2.48 and 8 at 2.52 Å) [cuboctahedron]", "Si": "12 Ni (8 at 2.44 and 4 at 2.48 Å) [cuboctahedron]"}, "shortest_distances_of_other_pairs_Å": {"Ga–Si": 3.5, "Ga–Ga": 3.5, "Si–Si": 3.5}, "lowest_mixture_of_other_formulas": [{"formula": "Ni9GaSi2", "space_group": "P4/mmm", "share_of_atoms": 0.75, "formation_energy_eV_per_atom": -0.385, "structure_is_from": "Alexandria"}, {"formula": "Ni3Ga", "space_group": "Pm-3m", "share_of_atoms": 0.25, "formation_energy_eV_per_atom": -0.278, "structure_is_from": "the Materials Project"}], "energy_above_that_mixture_meV_per_atom": -1}, "structure": {"cell": {"a": 3.503, "c": 7.001}, "sites": [["Ni", "1a", 0, 0, 0], ["Ni", "1b", 0, 0, 0.5], ["Ni", "4i", 0, 0.5, 0.2582], ["Ga", "1c", 0.5, 0.5, 0], ["Si", "1d", 0.5, 0.5, 0.5]], "relaxed_in": "r²SCAN", "before_relaxation": {"source": "a calculated one from the Materials Project", "space_group": "P4/mmm", "cell": {"a": 3.503, "c": 6.992}, "sites": [["Ni", "1a", 0, 0, 0], ["Ni", "1b", 0, 0, 0.5], ["Ni", "4i", 0, 0.5, 0.2584], ["Ga", "1c", 0.5, 0.5, 0], ["Si", "1d", 0.5, 0.5, 0.5]]}}, "notes_on_the_results": {"notes": ["DFT often gives a metal weak moments that the real one lacks, so this one's may not be real."]}, "run_times": {"relaxation_and_ground_state": ["The learned potential PET-OMat, first guess at the structure, which DFT may not use (8 atoms): 8 s on 4 vCPUs (Intel Xeon).", "r²SCAN single point, 10 runs (8 atoms): from 5 s (100 k-points, spin-polarised) to 34 s (512 k-points, spin-polarised, light settings) on 4 vCPUs, summing to 2.3 min.", "r²SCAN relaxation (8 atoms, 432 k-points, spin-polarised, 6 steps): 20 s on 4 vCPUs (Intel Xeon 6975P-C).", "r²SCAN single point with band energies (8 atoms, 980 k-points, bands at 242 k-points, spin-polarised): 31 s on 4 vCPUs (Intel Xeon 6975P-C).", "Together these used 13 vCPU-minutes."]}}